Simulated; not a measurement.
{"formula": "Ba5Ir2O9", "space_group": "P321", "property": "band gap under pressure", "method": {"name": "r²SCAN, from cells of slightly less and more volume with the shape and atoms relaxed, at 0 K", "program": "dft", "known_error": "In our tests of r²SCAN on nine mostly stiff crystals without moments, the gap's dE/d ln V was on average 1.0 eV from the measured one and its dE/dP 7 meV per GPa, though a soft crystal's error per GPa can be many times that."}, "notes": ["The slopes leave out spin–orbit coupling, which can change them."], "caution": "Some of these results are doubtful; see the notes after them.", "structure": {"cell": {"a": 10.173, "c": 8.882}, "sites": [["Ba", "1a", 0, 0, 0], ["Ba", "2d", "1/3", "2/3", 0.2463], ["Ba", "3e", 0.6342, 0, 0], ["Ba", "3f", 0.6717, 0, 0.5], ["Ba", "6g", 0.0335, 0.3371, 0.7351], ["Ir", "2c", 0, 0, 0.3598], ["Ir", "2d", "1/3", "2/3", 0.6052], ["Ir", "2d", "1/3", "2/3", 0.8854], ["O", "3f", 0.1596, 0, 0.5], ["O", "6g", 0.0076, 0.8402, 0.2272], ["O", "6g", 0.1604, 0.6503, 0.7455], ["O", "6g", 0.1802, 0.4966, 0.0182], ["O", "6g", 0.1816, 0.5028, 0.4724]], "relaxed_in": "r²SCAN", "starting_structure": "a guess, made by putting other elements into another crystal's structure, and relaxing or resizing it with learned potentials"}, "values": {"gap_slope_with_pressure_meV_per_GPa": -7.0, "gap_slope_with_log_volume_eV": 0.58, "least_direct_gap_slope_with_log_volume_eV": 0.48, "hydrostatic_bulk_modulus_GPa": 83.5}, "ground_state": {"method": "r²SCAN", "program": "dft", "energy_above_hull_meV_per_atom": 0, "band_gap_eV": 0.45, "band_gap_with_spin_orbit_eV": 0.57, "magnetic_order": "none"}, "notes_on_the_results": {"notes": ["With 2% less and more volume (steps of 0.02 in ln V), and the shape and atoms relaxed, the pressure changes by +1.77 and −1.57 GPa, which is a bulk modulus of 83.5 GPa. Each 1% of volume changes a by 0.40% and c by 0.20%.", "The r²SCAN gap changes by −10 meV when squeezed and by +13 meV when stretched, so dE/d ln V is 0.58 eV and dE/dP is −7.0 meV per GPa.", "The least direct gap changes by −8 meV when squeezed and by +11 meV when stretched, so its dE/d ln V is 0.48 eV and its dE/dP is −5.7 meV per GPa.", "A slope of under 1 eV in the volume is within the method's error, so even its sign is unsure.", "The remaining notes are on the crystal's structure and ground state.", "The ground state's band edges weren't searched for again with spin–orbit coupling, so its gap with that may be too wide.", "In r²SCAN, a gap as narrow as this crystal's is often half the real one, or less."]}, "run_times": {"this_property": ["r²SCAN relaxation in a fixed cell, 5 runs (48 atoms, 80 k-points): from 58 s (3 steps) to 1.9 min (5 steps) on 16 vCPUs (AMD EPYC), summing to 6.8 min.", "r²SCAN single point with band energies, 3 runs (48 atoms, 36 k-points, bands at 22 k-points): 36 to 66 s each on 16 vCPUs (AMD EPYC), summing to 2.5 min.", "Together these used 2.5 vCPU-hours."]}}